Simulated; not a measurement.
{"formula": "In2CrZr2Se6", "space_group": "C2/m", "property": "band gap", "method": {"name": "HSE06, without phonons or spin–orbit coupling", "program": "dft", "known_error": "In our tests on 44 magnetic insulators of 3d metals, HSE06 missed the measured gap, mostly an edge of absorption, by 0.7 eV on average, and was usually too wide."}, "notes": ["Whether the gap is direct is judged in the zone of the magnetic cell, which is twice as large as the crystal's primitive cell and folds its bands.", "HSE06 can open a false gap in a magnetic chalcogenide, pnictide or intermetallic compound of V, Cr, Fe, Co or Ni that is really a metal, or make a real gap far too wide: in one of our tests three times the measured one.", "HSE06 with spin–orbit coupling isn't set up here for magnets.", "Spin–orbit coupling, which is left out, may change this gap.", "The remaining notes are on the crystal's structure and ground state.", "r²SCAN+rVV10 can choose the wrong magnetic order, or give one to a crystal that really has none."], "caution": "The crystal's structure or ground state is in some doubt; see the notes after the results.", "values": {"band_gap_eV": 0.41, "gap_type": "indirect", "least_direct_gap_eV": 0.7, "band_gap_with_spin_orbit_eV": null}, "structure": {"cell": {"a": 6.58, "b": 11.399, "c": 7.898, "beta": 106.07}, "sites": [["In", "4g", 0, 0.1672, 0], ["Cr", "2c", 0, 0, 0.5], ["Zr", "4h", 0, 0.3285, 0.5], ["Se", "4i", 0.2574, 0, 0.305], ["Se", "8j", 0.2413, 0.1648, 0.709]], "relaxed_in": "r²SCAN+rVV10", "starting_structure": "a calculated one from the Alexandria database"}, "ground_state": {"method": "r²SCAN+rVV10", "program": "dft", "energy_above_hull_meV_per_atom": 59, "band_gap_eV": 0.06, "magnetic_order": "antiferromagnetic", "kind_of_order_is_decided_in_this_method": false}, "notes_on_the_results": {"notes": ["The remaining notes are on the crystal's structure and ground state.", "The magnetic order is undecided, since the lowest states are too close to rank with confidence.", "Calculated moments can open a gap as narrow as this crystal's in one that is really a metal, as r²SCAN's do in TaSe₂, though a real gap may also be wider."]}, "run_times": {"this_property": ["HSE06 single point with band energies, 2 runs (22 atoms, 18 k-points, spin-polarised): 90 s (bands at 9 k-points) and 92 s (bands at 5 k-points) on 32 vCPUs (AMD EPYC).", "PBEsol+U single point, 2 runs (22 atoms, 9 k-points, spin-polarised): 13 to 14 s each on 4 vCPUs (AMD EPYC).", "PBEsol+U search for the lowest filling of the orbitals (22 atoms, 9 k-points, spin-polarised, light settings): 7.0 min on 4 vCPUs (AMD EPYC).", "HSE06 single point with band energies (22 atoms, 18 k-points, bands at 9 k-points, spin-polarised): 15 min on 32 vCPUs (AMD EPYC).", "Together these used 10 vCPU-hours."]}}